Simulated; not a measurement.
{"material": "amorphous SiO₂/largely crystalline HfO₂ with an oxide layer of 50% P and 50% Tc", "family": "dipole layers between amorphous silica and largely crystalline hafnia", "design": {"dopant": "P", "codopant": "Tc", "share": 50}, "added_cations_1e14_per_cm2": {"P": 3.63, "Tc": 3.63}, "method": "Learned potentials made this structure. NEP89 quenched the two films, and PET-MAD relaxed them, and then, with every mass set to 25 u, melted the middle of the stack at 5000 K, held it at 3200 K for 4.5 ps, cooled it to 1400 K in 9 ps and then to 100 K, and relaxed it. r²SCAN at 500 eV (PAW, Γ point, dipole correction) then relaxed it for up to 12 steps, towards 0.12 eV/Å. Atoms tagged 0 stayed where the potentials put them, and those tagged 2 moved as one body. The undoped stacks' and crystalline oxides' values were calculated beforehand in the DFT code, with the same PAW files. A threshold shift is the vacuum step of a blank, which is the same stack with a layer of HfO₂, less this stack's. In trials with P alone, no chain of bonds joined the silica to the hafnia in 3 of 16 cells. The shift of such a cell is that of two separate faces with the oxide between them, and not of a bonded gate stack. In trials with Tc alone, no chain of bonds joined the silica to the hafnia in 8 of 11 cells. The shift of such a cell is that of two separate faces with the oxide between them, and not of a bonded gate stack.", "check_against_measurements": "This method missed its check: for six elements, differences between mean shifts were 0.32 V off, where 0.25 was allowed and predicting no change gives 0.44. That supports a large change's direction, and not its size. The other quantities are unchecked. No measured shift was compared for P. No measured shift was compared for Tc.", "limits": "There is no silicon channel, gate metal or fixed charge, and the layer was put at the interface by hand. The potentials have no explicit long-range electrostatics. PET-MAD's energies favour large dipoles more than r²SCAN's do, so it probably exaggerates differences between layers. The slab's free faces can set its gap. The melt's height is fixed by an assumed volume for each oxide, which the added thickness mostly repeats.", "note": "This is one small glass. Its step scatters from glass to glass by 0.6 to 1.2 V, depending on the layer, so only the mean of many is a prediction. A state's shares are as the DFT code divides it among the atoms, and another division would give other shares.", "zero_of_the_shifts": "The blank only adds HfO₂ to HfO₂, which should shift nothing, yet its vacuum step lies 0.26 ± 0.05 V from that of the stack with no layer, for an unknown cause. So the zero of these shifts is unsure by about that much, and those from the blank were mostly more negative than the measured ones.", "r2SCAN": {"vacuum_step_hafnia_less_silica_eV": -1.826, "slab_gap_eV": 0.914, "highest_filled_state_shares": {"O": 0.92, "Si": 0.0, "Hf": 0.02, "P": 0.06, "Tc": 0.0}, "lowest_empty_state_shares": {"O": 0.47, "Si": 0.0, "Hf": 0.01, "P": 0.0, "Tc": 0.51}, "threshold_shift_V": 0.876, "largest_force_left_eV_per_angstrom": 0.848, "dopants": {"P": {"effective_coordination_number": 3.93, "oxygen_bond_angstrom": 1.532, "share_of_its_oxygens_on_Si": 0.0, "share_of_its_oxygens_on_Hf": 0.88}, "Tc": {"effective_coordination_number": 3.8, "oxygen_bond_angstrom": 1.722, "share_of_its_oxygens_on_Si": 0.13, "share_of_its_oxygens_on_Hf": 0.2}}, "Si_O_Si_bridges": 47, "oxygens_on_one_Si": 2, "O_O_bonds": 0}, "structure_from_the_learned_potentials": {"cell_angstrom": [10.5, 10.5, 31.0], "elements": "O O O O Si O O Si O O O Si O O Si O O Si O O O O O O O O O O Si O Si O Si O O Si O Si O O O O Si O Si O O Si O O Si Si Si O O Si O O O O O Si Si O Si Si O Si Si Si O O O O O O O O O O Hf Hf Hf Hf Hf O Hf O O Hf Hf O O O O O O O O Hf O O O Hf Hf O Hf O O Hf Hf O Hf O O Hf O O O O O O Hf O O Hf Hf Hf O O Hf Hf Hf O Hf O O O O O O O O O O O P O Tc O O O O O O O O Tc O O Tc P O O P O P O O Tc O O O O O O", "tags": "01000010101100001000110010110110011101110110101010101000111111100011011021212121222121112212122222112212122111122221211112211211211122221111122111111111111111111111111111111111", "positions_angstrom": [[1.927, 1.31, 7.447], [8.466, 8.861, 12.232], [3.949, 4.829, 5.676], [0.362, 1.265, 5.326], [1.901, 1.433, 5.814], [4.692, 8.739, 5.192], [6.794, 6.283, 12.109], [2.369, 4.428, 5.806], [1.405, 1.429, 11.828], [0.579, 6.617, 7.25], [0.494, 6.591, 11.564], [5.33, 5.712, 12.546], [9.398, 4.539, 7.027], [5.057, 4.369, 7.877], [8.849, 8.543, 5.872], [2.846, 0.21, 5.3], [0.821, 9.228, 11.801], [0.757, 1.27, 8.564], [10.086, 7.746, 5.151], [2.122, 8.178, 5.671], [7.594, 9.629, 14.867], [8.845, 5.022, 11.232], [7.41, 8.107, 5.239], [7.438, 3.297, 8.252], [4.54, 1.373, 11.779], [5.612, 6.641, 6.486], [4.871, 7.91, 9.346], [2.489, 7.872, 10.338], [5.364, 5.053, 6.446], [0.665, 3.986, 11.687], [4.56, 2.932, 11.311], [6.166, 9.104, 7.31], [8.04, 3.655, 6.775], [3.046, 3.324, 10.918], [0.135, 5.174, 9.353], [8.956, 8.229, 9.048], [9.86, 1.13, 7.759], [0.535, 0.21, 11.225], [5.133, 4.104, 12.287], [0.884, 2.586, 9.507], [2.357, 2.89, 5.253], [9.463, 0.609, 11.407], [7.594, 5.914, 10.759], [6.804, 4.389, 5.965], [1.526, 2.823, 10.994], [1.598, 4.3, 7.262], [4.506, 9.214, 11.569], [5.981, 8.136, 6.002], [6.78, 0.207, 11.464], [1.528, 5.65, 5.051], [5.217, 0.088, 11.049], [9.491, 1.085, 6.172], [6.123, 3.879, 8.985], [8.904, 10.156, 5.72], [3.611, 9.394, 7.498], [0.962, 7.053, 5.733], [5.46, 2.814, 9.966], [10.488, 8.106, 9.524], [8.115, 7.068, 9.774], [0.916, 0.076, 9.634], [6.516, 5.144, 9.866], [8.222, 10.092, 11.172], [4.045, 7.869, 10.757], [8.875, 8.168, 7.446], [4.966, 9.235, 8.389], [0.256, 5.11, 7.765], [4.264, 6.533, 11.627], [10.416, 5.203, 10.96], [3.306, 9.262, 5.898], [0.957, 7.942, 10.805], [5.12, 10.5, 9.408], [8.444, 2.309, 5.952], [2.471, 6.57, 25.887], [2.394, 0.077, 22.294], [2.467, 1.321, 25.89], [7.984, 7.518, 17.369], [5.969, 9.01, 25.945], [6.001, 5.344, 22.25], [4.216, 1.36, 23.935], [4.38, 5.262, 20.147], [9.469, 5.199, 24.415], [4.219, 2.614, 25.519], [0.72, 7.862, 25.517], [7.611, 6.68, 21.724], [7.718, 7.863, 25.517], [5.932, 0.113, 22.376], [6.045, 4.153, 20.438], [9.734, 1.789, 19.967], [7.718, 1.363, 23.934], [0.719, 2.612, 25.518], [0.86, 6.642, 21.877], [2.47, 9.011, 25.949], [1.006, 3.377, 15.022], [0.72, 4.084, 24.129], [0.715, 1.362, 23.933], [2.469, 3.762, 25.947], [9.468, 6.567, 25.887], [7.716, 6.613, 23.932], [5.849, 7.834, 21.656], [2.42, 9.161, 20.539], [5.967, 6.57, 25.887], [9.469, 3.758, 25.94], [4.239, 10.326, 20.327], [2.471, 10.449, 24.42], [0.969, 1.586, 21.694], [5.969, 1.321, 25.89], [5.969, 5.199, 24.416], [1.509, 6.193, 20.01], [9.459, 5.929, 22.201], [9.388, 9.709, 20.335], [4.142, 1.228, 21.814], [7.718, 9.336, 24.129], [5.969, 10.45, 24.419], [9.47, 9.007, 25.94], [5.97, 3.761, 25.944], [7.453, 1.298, 21.811], [4.217, 6.611, 23.93], [9.949, 1.9, 16.874], [3.951, 7.828, 19.944], [2.665, 2.48, 21.435], [6.36, 9.372, 17.985], [4.219, 4.084, 24.13], [4.218, 7.861, 25.517], [7.399, 0.105, 20.247], [5.708, 2.494, 21.52], [7.719, 2.614, 25.518], [5.917, 9.082, 20.016], [8.5, 5.71, 18.151], [4.219, 9.334, 24.13], [10.134, 6.9, 18.494], [3.892, 6.308, 18.412], [4.13, 6.596, 21.754], [9.47, 10.449, 24.417], [0.723, 9.335, 24.131], [2.469, 5.199, 24.417], [7.718, 4.086, 24.128], [5.993, 7.753, 15.918], [5.819, 7.127, 18.434], [9.813, 10.226, 18.431], [9.396, 0.338, 22.142], [8.066, 8.213, 20.482], [9.469, 1.317, 25.89], [0.718, 6.61, 23.933], [2.478, 5.424, 22.358], [7.445, 5.596, 19.98], [3.752, 8.629, 14.218], [1.125, 6.91, 18.678], [1.64, 8.361, 18.77], [8.889, 8.95, 14.054], [9.186, 7.394, 14.607], [8.836, 3.159, 14.597], [8.036, 3.206, 21.029], [1.948, 6.122, 17.664], [10.481, 3.438, 21.551], [2.589, 7.917, 22.084], [3.734, 7.689, 16.809], [4.629, 4.888, 17.26], [0.6, 1.031, 18.192], [2.727, 6.268, 14.868], [5.872, 3.282, 18.674], [4.047, 7.267, 15.123], [5.811, 3.838, 17.186], [8.299, 9.591, 9.635], [9.561, 4.233, 19.274], [9.476, 3.254, 20.401], [9.755, 4.807, 16.653], [6.526, 7.989, 17.312], [5.181, 6.126, 14.103], [1.352, 2.491, 18.627], [10.013, 3.322, 15.767], [5.679, 2.844, 16.133], [1.715, 0.281, 17.212], [7.114, 4.716, 17.143], [0.307, 8.482, 21.121], [10.224, 9.932, 14.353], [1.172, 0.304, 20.048]]}, "structure_after_r2SCAN": {"cell_angstrom": [10.5, 10.5, 31.0], "elements": "O O O O Si O O Si O O O Si O O Si O O Si O O O O O O O O O O Si O Si O Si O O Si O Si O O O O Si O Si O O Si O O Si Si Si O O Si O O O O O Si Si O Si Si O Si Si Si O O O O O O O O O O Hf Hf Hf Hf Hf O Hf O O Hf Hf O O O O O O O O Hf O O O Hf Hf O Hf O O Hf Hf O Hf O O Hf O O O O O O Hf O O Hf Hf Hf O O Hf Hf Hf O Hf O O O O O O O O O O O P O Tc O O O O O O O O Tc O O Tc P O O P O P O O Tc O O O O O O", "tags": "01000010101100001000110010110110011101110110101010101000111111100011011021212121222121112212122222112212122111122221211112211211211122221111122111111111111111111111111111111111", "positions_angstrom": [[1.927, 1.31, 7.447], [8.4, 8.748, 12.112], [3.949, 4.829, 5.676], [0.362, 1.265, 5.326], [1.901, 1.433, 5.814], [4.692, 8.739, 5.192], [6.641, 6.305, 12.09], [2.369, 4.428, 5.806], [1.321, 1.446, 11.836], [0.579, 6.617, 7.25], [0.571, 6.594, 11.57], [5.178, 5.63, 12.42], [9.398, 4.539, 7.027], [5.057, 4.369, 7.877], [8.849, 8.543, 5.872], [2.846, 0.21, 5.3], [0.768, 9.242, 11.839], [0.757, 1.27, 8.564], [10.086, 7.746, 5.151], [2.122, 8.178, 5.671], [6.99, 8.872, 14.629], [8.832, 5.191, 11.304], [7.41, 8.107, 5.239], [7.438, 3.297, 8.252], [4.454, 1.316, 11.739], [5.612, 6.641, 6.486], [4.844, 7.89, 9.312], [2.429, 7.972, 10.266], [5.364, 5.053, 6.446], [0.591, 3.988, 11.669], [4.485, 2.853, 11.219], [6.166, 9.104, 7.31], [8.04, 3.655, 6.775], [2.978, 3.288, 10.864], [0.09, 5.189, 9.354], [8.866, 8.233, 9.049], [9.86, 1.13, 7.759], [0.477, 0.212, 11.234], [5.087, 4.02, 12.175], [0.83, 2.59, 9.494], [2.357, 2.89, 5.253], [9.396, 0.568, 11.432], [7.518, 5.947, 10.768], [6.804, 4.389, 5.965], [1.452, 2.826, 10.984], [1.598, 4.3, 7.262], [4.481, 9.139, 11.569], [5.981, 8.136, 6.002], [6.728, 0.171, 11.512], [1.528, 5.65, 5.051], [5.172, 0.028, 11.068], [9.491, 1.085, 6.172], [6.105, 3.832, 8.978], [8.904, 10.156, 5.72], [3.611, 9.394, 7.498], [0.962, 7.053, 5.733], [5.381, 2.729, 9.877], [10.37, 8.102, 9.597], [7.948, 7.084, 9.714], [0.884, 0.079, 9.648], [6.509, 5.038, 9.931], [8.159, 10.069, 11.151], [3.978, 7.847, 10.694], [8.875, 8.168, 7.446], [4.966, 9.235, 8.389], [0.256, 5.11, 7.765], [4.127, 6.452, 11.491], [10.401, 5.252, 10.966], [3.306, 9.262, 5.898], [0.921, 7.975, 10.816], [5.108, 10.474, 9.427], [8.444, 2.309, 5.952], [1.55, 5.287, 25.917], [1.463, -1.175, 22.323], [1.546, 0.038, 25.92], [7.138, 6.4, 17.432], [5.048, 7.727, 25.976], [5.088, 4.056, 22.281], [3.295, 0.077, 23.966], [3.5, 3.968, 20.124], [8.548, 3.916, 24.446], [3.298, 1.33, 25.55], [-0.201, 6.579, 25.548], [6.704, 5.399, 21.797], [6.797, 6.58, 25.547], [5.053, -1.194, 22.35], [5.139, 2.874, 20.478], [8.869, 0.555, 20.004], [6.797, 0.08, 23.965], [-0.202, 1.329, 25.548], [-0.066, 5.332, 21.898], [1.549, 7.728, 25.979], [0.119, 2.21, 15.023], [-0.2, 2.801, 24.16], [-0.206, 0.078, 23.964], [1.548, 2.478, 25.977], [8.547, 5.284, 25.918], [6.795, 5.329, 23.963], [4.923, 6.552, 21.834], [1.541, 7.848, 20.526], [5.046, 5.286, 25.918], [8.548, 2.475, 25.971], [3.258, 9.108, 20.4], [1.55, 9.166, 24.451], [0.024, 0.328, 21.708], [5.048, 0.037, 25.92], [5.048, 3.916, 24.447], [0.458, 4.806, 20.044], [8.529, 4.63, 22.254], [8.548, 8.484, 20.407], [3.182, 0.02, 21.863], [6.798, 8.052, 24.16], [5.048, 9.166, 24.45], [8.549, 7.724, 25.971], [5.049, 2.478, 25.974], [6.576, 0.106, 21.869], [3.296, 5.327, 23.961], [9.136, 0.7, 16.942], [3.148, 6.527, 19.946], [1.726, 1.241, 21.479], [5.426, 7.998, 18.441], [3.298, 2.8, 24.16], [3.298, 6.578, 25.548], [6.614, -1.036, 20.297], [4.802, 1.242, 21.625], [6.798, 1.33, 25.548], [5.061, 8.022, 20.432], [7.478, 4.508, 18.159], [3.298, 8.05, 24.161], [9.242, 5.54, 18.41], [3.074, 4.985, 18.304], [3.224, 5.287, 21.737], [8.55, 9.166, 24.448], [-0.198, 8.052, 24.161], [1.548, 3.915, 24.447], [6.798, 2.802, 24.159], [5.165, 7.128, 16.072], [4.996, 5.62, 18.104], [8.932, 8.942, 18.45], [8.526, -0.892, 22.2], [7.157, 7.042, 20.716], [8.548, 0.034, 25.92], [-0.203, 5.327, 23.963], [1.58, 4.145, 22.38], [6.507, 4.389, 20.008], [3.036, 8.043, 14.451], [0.218, 5.52, 18.686], [0.757, 6.965, 18.819], [8.505, 8.567, 13.963], [8.959, 6.987, 14.321], [7.984, 1.853, 14.582], [7.148, 1.969, 21.054], [1.093, 4.757, 17.699], [9.59, 2.226, 21.531], [1.684, 6.621, 22.059], [2.884, 6.343, 16.68], [3.731, 3.395, 17.321], [-0.282, -0.285, 18.153], [2.351, 5.516, 14.261], [5.084, 1.926, 18.76], [3.433, 6.536, 15.016], [4.957, 2.417, 17.252], [8.217, 9.615, 9.602], [8.585, 2.966, 19.231], [8.58, 2.025, 20.391], [8.807, 3.58, 16.59], [5.662, 6.85, 17.444], [4.89, 5.897, 13.995], [0.623, 1.018, 18.762], [9.134, 2.107, 15.756], [4.876, 1.37, 16.247], [0.813, -1.102, 17.223], [6.231, 3.343, 17.138], [-0.612, 7.161, 21.152], [9.61, 9.692, 14.618], [0.172, -1.054, 20.105]]}, "run_times": ["melt and quench of 2 cells with the learned potential PET-MAD, 64 runs (176 atoms): 3,109 to 8,227 s each on 4 vCPUs (AMD EPYC, Intel Xeon).", "r²SCAN relaxation, 126 runs (176 atoms): 161 to 2,006 s each on 16 vCPUs (AMD EPYC, Intel Xeon).", "HSE06 single point, 3 runs (176 atoms): 823 to 1,023 s each on 16 vCPUs (AMD EPYC)."]}